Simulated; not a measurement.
{"formula": "Cu2ZnSnSe3S", "space_group": "Cm", "property": "Seebeck coefficient against doping and temperature", "of": {"carriers": "electrons"}, "method": {"name": "Boltzmann equation at a constant relaxation time, on r²SCAN's bands with spin–orbit coupling", "program": "The DFT code and BoltzTraP2 26.3.1", "known_error": "In our tests on six undoped semimetals at 300 K, it had the wrong sign in four, and missed the measured coefficients by 9 to 177 μV/K. In later tests with the DFT code on ScAs and WSi₂, whose bands overlap by over 1 eV, it had the right signs, and missed their small coefficients by up to 7 μV/K. In our tests on 18 doped crystals with gaps under 1 eV in r²SCAN, it missed 76 measured coefficients by 24 μV/K in the median, and nine in ten by under 100."}, "notes": ["BoltzTraP2 interpolated the bands from 454 k-points that symmetry leaves distinct, and misses further points near the edges by about 2 meV.", "The undoped values hang on the gap, and the coefficient above all on the assumption that electrons and holes have the same relaxation time.", "Each mass is that of one parabolic band with as many electrons and the same conductivity or Seebeck coefficient. Those are of the electrons alone, and count the undoped crystal's own among them.", "The values without an axis are for grains of all orientations side by side. In so low a symmetry the axes are the conductivity's principal ones, which are found anew at each doping and temperature.", "While one sign of carrier conducts, the coefficient depends on how the relaxation time changes with energy, and not on its length. The second set of values has scattering in proportion to the density of states, which in doped crystals missed measurements by more, nearly always falling short, and sometimes had the wrong sign.", "Doping only moves the Fermi level in the static crystal's bands, which is crude at 10²¹ per cm³. Phonon drag and polarons are left out, and whether the crystal can be so doped or so heated isn't calculated.", "The remaining notes are on the crystal's structure and ground state.", "r²SCAN puts Cu's and Ag's filled d levels too high, so such a compound's gap is typically 0.6 to 1.1 eV too narrow, and can close."], "caution": "Some of these results are doubtful; see the notes after them.", "structure": {"cell": {"a": 7.919, "b": 7.966, "c": 6.894, "beta": 125.12}, "sites": [["Cu", "4b", 0, 0.2357, 0], ["Zn", "2a", -0.0032, 0, 0.4789], ["Sn", "2a", 0.4885, 0, 0.4852], ["Se", "2a", 0.615, 0, 0.2141], ["Se", "4b", 0.1282, 0.24, 0.7553], ["S", "2a", 0.1062, 0, 0.2249]], "relaxed_in": "r²SCAN", "starting_structure": "a calculated one from the Materials Project"}, "values": {"net_doping_per_cm3": [1e+18, 1e+19, 1e+20, 1e+21], "seebeck_coefficient_microvolt_per_K": {"300 K": [-95, -63, -62, null], "600 K": [-72, -118, -110, null], "900 K": [-64, -94, -145, null]}, "seebeck_coefficient_with_scattering_by_density_of_states_microvolt_per_K": {"300 K": [-38, 2, 12, null], "600 K": [-32, -8, 38, null], "900 K": [-22, -14, 31, null]}, "seebeck_coefficient_by_axis_microvolt_per_K": {"best conducting": {"300 K": [-75, -60, -66, null], "600 K": [-49, -108, -119, null], "900 K": [-48, -81, -160, null]}, "second": {"300 K": [-110, -65, -63, null], "600 K": [-95, -132, -114, null], "900 K": [-93, -121, -150, null]}, "third": {"300 K": [-105, -64, -55, null], "600 K": [-74, -116, -95, null], "900 K": [-50, -78, -119, null]}}, "conductivity_over_relaxation_time_1e18_per_ohm_m_s": {"300 K": [0.5, 2.0, 9.7, null], "600 K": [1.4, 2.0, 9.0, null], "900 K": [3.1, 3.3, 8.2, null]}, "conductivity_over_relaxation_time_by_axis_1e18_per_ohm_m_s": {"best conducting": {"300 K": [0.6, 2.1, 11, null], "600 K": [1.5, 2.2, 10, null], "900 K": [3.4, 3.6, 9.4, null]}, "second": {"300 K": [0.48, 2.0, 10, null], "600 K": [1.3, 2.0, 9.4, null], "900 K": [3.2, 3.5, 8.7, null]}, "third": {"300 K": [0.42, 1.8, 8.4, null], "600 K": [1.2, 1.8, 7.6, null], "900 K": [2.7, 2.9, 6.6, null]}}, "undoped_seebeck_coefficient_microvolt_per_K": {"300 K": -75, "600 K": -62, "900 K": -60}, "undoped_seebeck_coefficient_with_scattering_by_density_of_states_microvolt_per_K": {"300 K": -62, "600 K": -35, "900 K": -23}, "undoped_seebeck_coefficient_by_axis_microvolt_per_K": {"best conducting": {"300 K": -42, "600 K": -38, "900 K": -44}, "second": {"300 K": -109, "600 K": -87, "900 K": -89}, "third": {"300 K": -88, "600 K": -65, "900 K": -47}}, "undoped_conductivity_over_relaxation_time_1e18_per_ohm_m_s": {"300 K": 0.37, "600 K": 1.3, "900 K": 3.1}, "undoped_conductivity_over_relaxation_time_by_axis_1e18_per_ohm_m_s": {"best conducting": {"300 K": 0.47, "600 K": 1.5, "900 K": 3.4}, "second": {"300 K": 0.33, "600 K": 1.3, "900 K": 3.1}, "third": {"300 K": 0.3, "600 K": 1.2, "900 K": 2.6}}, "undoped_carriers_of_each_sign_per_cm3": {"300 K": 8.6e+17, "600 K": 5.7e+18, "900 K": 2.1e+19}, "fermi_level_above_the_conduction_band_bottom_eV": {"300 K": [0.07, 0.2, 0.39, null], "600 K": [0.12, 0.17, 0.36, null], "900 K": [0.16, 0.17, 0.32, null]}, "conductivity_mass_in_electron_masses": {"300 K": [0.081, 0.14, 0.29, null], "600 K": [0.15, 0.17, 0.31, null], "900 K": [0.25, 0.26, 0.35, null]}, "seebeck_mass_in_electron_masses": {"300 K": [0.055, 0.099, 0.45, null], "600 K": [0.11, 0.15, 0.44, null], "900 K": [0.26, 0.28, 0.46, null]}, "highest_power_factor_over_relaxation_time_1e10_W_per_m_K2_s": {"300 K": 3.8, "600 K": 12, "900 K": 23}, "doping_at_that_power_factor_per_cm3": {"300 K": 1e+20, "600 K": 2e+20, "900 K": 3e+20}, "seebeck_coefficient_at_that_power_factor_microvolt_per_K": {"300 K": -54, "600 K": -87, "900 K": -107}, "with_a_coefficient_of_at_least_100_microvolt_per_K": {"highest_power_factor_over_relaxation_time_1e10_W_per_m_K2_s": {"600 K": 12}, "doping_at_that_power_factor_per_cm3": {"600 K": 1e+20}, "seebeck_coefficient_at_that_power_factor_microvolt_per_K": {"600 K": -100}}, "gap_of_these_bands_eV": 0.03}, "ground_state": {"method": "r²SCAN", "program": "dft", "energy_above_hull_meV_per_atom": 20, "magnetic_order": "none"}, "notes_on_the_results": {"notes": ["The undoped crystal's own electrons and holes change the coefficient by 10 μV/K or more up to 10¹⁸ per cm³ at 300 K, up to 10¹⁹ at 600 K and up to 10¹⁹ at 900 K, and the second set's often at heavier doping and lower temperature too. Those values hang on the gap, and on giving electrons and holes the same relaxation time. r²SCAN usually makes a gap too narrow. HSE06 gives these bands a gap of 0.68 eV.", "The bands have a gap of 0.03 eV, against a gap or overlap of under 0.05 eV without spin–orbit coupling. A narrow gap or an overlap can change much with the method, and these results with it.", "Within 0.3 eV of their bottom, the conduction bands have minima at Γ (one valley) and at the zone-boundary point k = (0, 1, 0) (one valley, 0.30 eV higher). Here k is in the reciprocal axes of the conventional cell. Valleys with a barrier of under 15 meV between them count as one.", "If the real crystal has a gap, even HSE06 may leave it too narrow or closed, since the structure was relaxed without one, which can move the bonds that set it.", "A null Seebeck coefficient at one doping is where the Fermi level would lie over 0.5 eV beyond the gap, which wasn't calculated.", "The highest power factor is sought among the dopings of 10¹⁷ to 10²¹ per cm³ that give the coefficient the carriers' own sign, and leave the Fermi level within 0.5 eV of the gap. At 300 and 600 K its coefficient is under 100 μV/K in size, so the carriers' own conduction of heat would leave a poor thermoelectric."]}, "run_times": {"this_property": ["r²SCAN+SOC single point with band energies, 4 runs (8 atoms, 288 k-points): from 54 s (bands at 194 k-points) to 69 s (bands at 207 k-points) on 16 vCPUs (AMD EPYC), summing to 4.2 min.", "BoltzTraP2, band interpolation and Boltzmann transport (8 atoms, 12 bands, 454 irreducible k-points): 23 s on 4 vCPUs (Intel Xeon).", "BoltzTraP2, band interpolation and search for valleys (8 atoms, 12 bands, 454 irreducible k-points): 20 s on 4 vCPUs (Intel Xeon).", "Together these used 70 vCPU-minutes."]}}